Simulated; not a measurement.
{"formula": "Li(H2SeO3)(HSeO3)", "space_group": "Pc", "property": "the gap and the moments in a hybrid functional", "method": {"name": "a hybrid functional, starting from the crystal as relaxed in r²SCAN", "program": "dft", "settings": {"hybrid": "PBE0"}, "run_in": "PBE0", "as_run": ["The DFT code calculated the crystal as relaxed in r²SCAN, with no atom moved, in PBE0, which has 25% exact exchange at every range, with the rest of exchange and correlation from PBE."], "in_general": "Bands and any moments are made self-consistent in the hybrid from the ground state's magnetic order, with atoms held and without spin–orbit coupling. The less a crystal screens, the more exact exchange it needs. In our tests against 125 nonmagnetic solids' measured gaps, HSE06 was mostly nearer where PBE0 gave under 5 eV, which averaged 0.5 too wide. PBE0 was nearer above. Beyond 6.5 eV both fell short. The DFT code gives the levels and the moments, and our own scripts find the band edges among them."}, "notes": ["The DFT code calculated the crystal as relaxed in r²SCAN, with no atom moved, in PBE0, which has 25% exact exchange at every range, with the rest of exchange and correlation from PBE."], "values": {"band_gap_by_PBE0_in_eV": 6.63}, "structure": {"cell": {"a": 5.46, "b": 7.935, "c": 7.137, "beta": 122.91}, "sites": [["Li", "2a", 0, 0.2395, 0], ["H", "2a", 0.0072, 0.392, 0.6063], ["H", "2a", 0.4996, 0.2269, 0.5605], ["H", "2a", 0.9039, 0.1485, 0.3317], ["Se", "2a", 0.33, 0.1008, 0.7752], ["Se", "2a", 0.6149, 0.3935, 0.2282], ["O", "2a", 0.0764, 0.0247, 0.5226], ["O", "2a", 0.171, 0.2724, 0.8038], ["O", "2a", 0.4164, 0.2904, 0.3009], ["O", "2a", 0.5792, 0.2045, 0.7204], ["O", "2a", 0.8094, 0.2291, 0.1973], ["O", "2a", 0.9015, 0.4801, 0.4811]], "relaxed_in": "r²SCAN", "starting_structure": "a measured one, of the deuterated compound, from the Crystallography Open Database"}, "notes_on_the_results": {"notes": ["Band gap (PBE0): 6.63 eV, indirect, from the zone-boundary point k = (0.5, 0, 0) to the zone-boundary point k = (0.5, 0.5, 0). The least direct gap is 6.72 eV, at the zone-boundary point k = (0.5, 0, 0). r²SCAN's own gap is 4.80 eV, and its least direct gap is 4.89 eV. Here k is in the reciprocal axes of the conventional cell."]}, "run_times": {"this_calculation": ["PBE0 single point with band energies (24 atoms, 24 k-points, bands at 5 k-points): 46 s on 16 vCPUs (AMD EPYC)."]}}